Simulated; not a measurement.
{"material": "amorphous Y₂Zr₂O₇ on 4H-SiC", "family": "amorphous insulators on GaN and silicon carbide", "design": {"channel": "4H-SiC", "host": "Zr", "guest": "Y", "share": 0.5, "nitrogen": 0}, "what": "one cell of amorphous Y₂Zr₂O₇", "formula": "Y18Zr18O63", "method": "Quenched from the melt with the learned potential PET-MAD, which also gave the vibrations, and relaxed with its cell in r²SCAN (our DFT code). The gap with vibrations is from one snapshot, so its difference from the gap at rest is noisy. A gap is at Γ. It passes over one filled level for every 20 anions, and up to as many empty ones that are spread over fewer than ten atoms. The optical permittivity is from r²SCAN in VASP.", "check_against_measurements": {"summary": "Barriers for holes were compared with 18 photoemission values from three groups, mostly of simple oxides on GaN. A change of insulator within one group's values was 0.63 eV off, against 1.03 eV for predicting no change, but among the metal oxides alone it was hardly better than predicting no change. Barriers for electrons failed the same check (1.6 eV off, no better than no change), and oxynitrides, the interface's own dipole and the other properties are unchecked.", "properties": {"barrier for holes": {"bar": "missed, with an error in a change of 0.63 eV, where 0.5 was allowed and predicting no change gives 1.03", "least_change_taken_as_resolved": "0.65 eV"}}, "failed": {"barrier for electrons": "an error in a change of 1.63 eV, against a bar of 0.50 and 1.60 for predicting no change"}}, "known_limit": "Against 12 measured cases on GaN and SiC, ten of this method's conduction edges were within about 0.8 eV, as often high as low. MgO's was about 3 eV too low, and that of an oxide of Al and Ti 1.5 eV too high. So a change in the barrier for electrons between insulators was no better than predicting none.", "caveats": ["By our own rule, a cell is partly crystallised if its cations' strongest Bragg peak is over half a perfect crystal's. Glassy ones have 0.15 to 0.4 of it, and some lie between.", "The hybrid's gaps of these glasses can miss those of real films by about 2 eV either way. Silica's is 9.9 eV against a measured 8.9 (Afanas'ev and Stesmans, 2000), and MgO's barriers on GaN are 2.3 eV for holes and 0.1 for electrons, against a measured 1.2 and 2.8 (Supardan and colleagues, 2019)."], "quench_ps": 13.8, "partly_crystallised": false, "density_g_cm3": 5.039, "optical_permittivity_zz": 4.023, "gap_ev": {"r2scan": 4.3, "hse06": 5.329, "dielectric_dependent_pbe0": 6.072, "dielectric_dependent_pbe0_with_vibrations": 5.85}, "cations": {"Y": {"anions_around": 6.778, "median_bond_angstrom": 2.304}, "Zr": {"anions_around": 5.944, "median_bond_angstrom": 2.108}}, "largest_force_left_ev_angstrom": 0.054, "structure_from_learned_potential": {"lattice_angstrom": [[11.147, 0.0, 0.0], [0.0, 11.147, 0.0], [0.0, 0.0, 11.147]], "sites_fractional": [["O", 0.0992, 0.719, 0.774], ["Y", 0.0427, 0.2532, 0.8576], ["Y", 0.6152, 0.8237, 0.3795], ["O", 0.2805, 0.8983, 0.293], ["O", 0.7323, 0.051, 0.0031], ["O", 0.067, 0.6374, 0.9983], ["O", 0.4303, 0.444, 0.7134], ["Y", 0.7955, 0.983, 0.5774], ["O", 0.9028, 0.8687, 0.7277], ["O", 0.4294, 0.1443, 0.3003], ["Zr", 0.8257, 0.1847, 0.0984], ["O", 0.6859, 0.169, 0.5742], ["O", 0.5222, 0.9036, 0.2221], ["O", 0.9744, 0.5992, 0.4828], ["O", 0.1835, 0.1617, 0.9734], ["Y", 0.892, 0.7058, 0.3194], ["O", 0.875, 0.3436, 0.0383], ["O", 0.3303, 0.4898, 0.9696], ["Zr", 0.5396, 0.8879, 0.6934], ["O", 0.9467, 0.0965, 0.7457], ["O", 0.1882, 0.1939, 0.4812], ["Y", 0.3933, 0.5827, 0.578], ["O", 0.4536, 0.9737, 0.5346], ["O", 0.6817, 0.0146, 0.4046], ["Zr", 0.7827, 0.4259, 0.8908], ["O", 0.8311, 0.8391, 0.9573], ["O", 0.8222, 0.5295, 0.2386], ["O", 0.2124, 0.7043, 0.4921], ["Zr", 0.1375, 0.5446, 0.421], ["Zr", 0.689, 0.4826, 0.3882], ["Y", 0.1721, 0.7588, 0.1258], ["Zr", 0.947, 0.4559, 0.6327], ["O", 0.7414, 0.456, 0.7168], ["O", 0.1066, 0.3804, 0.0277], ["O", 0.1439, 0.9411, 0.5303], ["O", 0.6671, 0.836, 0.5745], ["O", 0.3701, 0.9136, 0.7746], ["Y", 0.1705, 0.5291, 0.8383], ["O", 0.1511, 0.1232, 0.2259], ["O", 0.9515, 0.1021, 0.9834], ["O", 0.5821, 0.5042, 0.2354], ["Zr", 0.2752, 0.3328, 0.0179], ["Y", 0.9897, 0.4927, 0.1251], ["O", 0.4486, 0.2422, 0.5595], ["Zr", 0.0993, 0.0251, 0.0642], ["Zr", 0.0787, 0.1111, 0.6122], ["Y", 0.3341, 0.0844, 0.8722], ["O", 0.0756, 0.3949, 0.3176], ["Zr", 0.5856, 0.1627, 0.9548], ["Zr", 0.2028, 0.2722, 0.3204], ["O", 0.2859, 0.4432, 0.4589], ["Y", 0.4679, 0.5971, 0.8904], ["O", 0.2124, 0.1295, 0.7254], ["O", 0.9659, 0.4371, 0.8207], ["Zr", 0.2461, 0.803, 0.8498], ["Zr", 0.3079, 0.8632, 0.462], ["O", 0.6305, 0.2944, 0.3663], ["O", 0.2701, 0.9569, 0.0513], ["O", 0.484, 0.1869, 0.8071], ["O", 0.6234, 0.4768, 0.9702], ["Zr", 0.5367, 0.1279, 0.4584], ["Y", 0.0371, 0.9965, 0.3509], ["O", 0.5545, 0.7143, 0.7398], ["Zr", 0.942, 0.7195, 0.88], ["O", 0.1272, 0.5018, 0.6261], ["Y", 0.6498, 0.8763, 0.0661], ["O", 0.5816, 0.5084, 0.5313], ["Zr", 0.8459, 0.9917, 0.8566], ["Y", 0.7043, 0.6417, 0.6306], ["O", 0.0259, 0.2887, 0.6424], ["Y", 0.5059, 0.318, 0.2126], ["Y", 0.0254, 0.7617, 0.5951], ["Y", 0.2789, 0.316, 0.634], ["O", 0.0882, 0.8779, 0.9406], ["O", 0.6525, 0.2385, 0.1126], ["O", 0.729, 0.7589, 0.2079], ["O", 0.4206, 0.2087, 0.0464], ["Y", 0.8092, 0.22, 0.4196], ["O", 0.22, 0.3407, 0.824], ["O", 0.9188, 0.8542, 0.4455], ["Zr", 0.6868, 0.5918, 0.1087], ["O", 0.3169, 0.6565, 0.7591], ["O", 0.0357, 0.8936, 0.186], ["O", 0.9378, 0.0929, 0.4912], ["O", 0.085, 0.6344, 0.2583], ["Y", 0.5869, 0.3188, 0.683], ["O", 0.581, 0.7057, 0.0166], ["O", 0.4485, 0.7461, 0.4702], ["O", 0.8293, 0.4028, 0.4866], ["O", 0.6767, 0.9818, 0.7685], ["O", 0.5001, 0.001, 0.0035], ["O", 0.8369, 0.5865, 0.9879], ["O", 0.7316, 0.6582, 0.4307], ["Zr", 0.3982, 0.0134, 0.17], ["O", 0.8902, 0.637, 0.7101], ["O", 0.715, 0.2575, 0.8597], ["O", 0.3133, 0.7264, 0.9888], ["O", 0.3102, 0.3561, 0.2016], ["O", 0.8931, 0.1403, 0.2529]]}, "structure_after_r2scan": {"lattice_angstrom": [[11.151, -0.05, 0.117], [-0.05, 11.444, 0.046], [0.117, 0.046, 10.978]], "sites_fractional": [["O", 0.0959, 0.7035, 0.7737], ["Y", 0.0346, 0.2474, 0.8953], ["Y", 0.6119, 0.8158, 0.377], ["O", 0.2849, 0.9398, 0.3518], ["O", 0.7256, 0.0551, 0.0032], ["O", 0.0718, 0.6117, 0.9993], ["O", 0.4162, 0.4304, 0.7052], ["Y", 0.7999, 0.9793, 0.5494], ["O", 0.9041, 0.8989, 0.7082], ["O", 0.4703, 0.1303, 0.2855], ["Zr", 0.8248, 0.1902, 0.1086], ["O", 0.702, 0.1613, 0.5634], ["O", 0.5092, 0.8744, 0.2186], ["O", 0.9777, 0.6077, 0.5005], ["O", 0.1945, 0.1238, 0.9661], ["Y", 0.896, 0.7116, 0.3122], ["O", 0.8816, 0.3314, 0.0168], ["O", 0.3135, 0.494, 0.9851], ["Zr", 0.5462, 0.8752, 0.6868], ["O", 0.962, 0.1158, 0.7644], ["O", 0.1676, 0.2117, 0.4551], ["Y", 0.4051, 0.5904, 0.5839], ["O", 0.4735, 0.9887, 0.5477], ["O", 0.6821, 0.9957, 0.3868], ["Zr", 0.7796, 0.426, 0.8868], ["O", 0.8375, 0.8429, 0.9509], ["O", 0.8199, 0.5348, 0.235], ["O", 0.2066, 0.7233, 0.5038], ["Zr", 0.1421, 0.5558, 0.4283], ["Zr", 0.6858, 0.4852, 0.3808], ["Y", 0.1726, 0.7393, 0.1173], ["Zr", 0.9422, 0.4576, 0.6281], ["O", 0.7487, 0.4576, 0.7108], ["O", 0.1039, 0.3292, 0.0903], ["O", 0.1386, 0.9494, 0.5653], ["O", 0.6777, 0.8305, 0.5737], ["O", 0.3516, 0.906, 0.7417], ["Y", 0.1713, 0.5157, 0.8228], ["O", 0.1171, 0.096, 0.2202], ["O", 0.948, 0.0892, 0.0042], ["O", 0.5777, 0.5063, 0.2284], ["Zr", 0.2789, 0.3316, 0.023], ["Y", 0.9876, 0.4795, 0.1384], ["O", 0.4606, 0.2479, 0.5359], ["Zr", 0.0977, 0.9994, 0.0658], ["Zr", 0.0665, 0.1291, 0.6051], ["Y", 0.3286, 0.09, 0.8237], ["O", 0.0644, 0.4168, 0.332], ["Zr", 0.5817, 0.1669, 0.9534], ["Zr", 0.1394, 0.2651, 0.2813], ["O", 0.3043, 0.4839, 0.4539], ["Y", 0.4632, 0.5997, 0.9017], ["O", 0.2203, 0.163, 0.6877], ["O", 0.97, 0.4295, 0.8155], ["Zr", 0.2448, 0.7892, 0.8374], ["Zr", 0.3099, 0.8816, 0.5147], ["O", 0.6503, 0.3021, 0.3649], ["O", 0.2566, 0.9217, 0.107], ["O", 0.4899, 0.1804, 0.7943], ["O", 0.6244, 0.4882, 0.9638], ["Zr", 0.5585, 0.125, 0.45], ["Y", 0.0738, 0.9659, 0.3625], ["O", 0.5521, 0.7024, 0.7376], ["Zr", 0.9438, 0.709, 0.8939], ["O", 0.1307, 0.4762, 0.6192], ["Y", 0.6438, 0.8794, 0.0605], ["O", 0.5823, 0.5105, 0.5335], ["Zr", 0.8432, 0.9931, 0.851], ["Y", 0.7094, 0.6398, 0.627], ["O", 0.9716, 0.288, 0.5961], ["Y", 0.5059, 0.3148, 0.2177], ["Y", 0.0186, 0.7715, 0.6031], ["Y", 0.2897, 0.3246, 0.586], ["O", 0.0972, 0.8516, 0.9455], ["O", 0.6577, 0.2466, 0.1095], ["O", 0.7308, 0.7613, 0.198], ["O", 0.441, 0.2572, 0.0299], ["Y", 0.8405, 0.2504, 0.4415], ["O", 0.2054, 0.3317, 0.8527], ["O", 0.9249, 0.8496, 0.4435], ["Zr", 0.6862, 0.5988, 0.1056], ["O", 0.3158, 0.6436, 0.7601], ["O", 0.0312, 0.8648, 0.1954], ["O", 0.9499, 0.0841, 0.4693], ["O", 0.0852, 0.6319, 0.2615], ["Y", 0.5825, 0.323, 0.6754], ["O", 0.5826, 0.7106, 0.0109], ["O", 0.4528, 0.7673, 0.508], ["O", 0.823, 0.4332, 0.4856], ["O", 0.67, 0.9687, 0.7772], ["O", 0.4828, 0.0164, 0.0155], ["O", 0.8401, 0.5808, 0.9912], ["O", 0.728, 0.6613, 0.4229], ["Zr", 0.3961, 0.9958, 0.1875], ["O", 0.8785, 0.6546, 0.7309], ["O", 0.7018, 0.2693, 0.8507], ["O", 0.3247, 0.7331, 0.9789], ["O", 0.3009, 0.315, 0.2187], ["O", 0.911, 0.2289, 0.2556]]}, "run_times": ["r²SCAN and HSE06 on the channel's crystal in our DFT code (8 atoms): 8 s on 16 vCPUs (Intel Xeon).", "melt, quench and vibrations of the glass with PET-MAD, 6 runs (99 atoms): 1,968 to 2,516 s each on 4 vCPUs (AMD EPYC).", "r²SCAN relaxation of the glass in our DFT code, 6 runs (99 atoms): 97 to 996 s each on 16 vCPUs (AMD EPYC, Intel Xeon).", "levels of the glass in our DFT code, once with HSE06 and twice with dielectric-dependent PBE0, 6 runs (99 atoms): 216 to 471 s each on 16 vCPUs (AMD EPYC, Intel Xeon).", "melt and quench of the insulator on the channel with PET-MAD, 10 runs (268 atoms): 637 to 2,072 s each on 16 vCPUs (AMD EPYC, Intel Xeon).", "r²SCAN relaxation of the stack in our DFT code, 10 runs (364 atoms): 155 to 815 s each on 16 vCPUs (AMD EPYC, Intel Xeon)."]}